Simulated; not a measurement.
{"formula": "Ba2ZrTiO6", "space_group": "Fm-3m", "property": "elastic stiffness", "method": {"name": "r²SCAN, from the stresses under strains of about 1% with the atoms relaxed, at 0 K", "program": "dft", "known_error": "In our tests of r²SCAN on semiconductors and insulators without moments, the bulk modulus was typically 6% from the measured one (167 crystals), and the shear modulus 4%, mostly too high (57)."}, "notes": ["The constants are the independent ones, in Voigt's notation.", "The first three moduli are a polycrystal's, as Hill's means of Reuss's and Voigt's bounds, and they give the sound speeds and the Debye temperature. The hydrostatic bulk modulus is a single crystal's, in the limit of zero pressure. The minimum conductivity is Cahill's estimate of what vibrations alone would carry in the same solid fully disordered, at high temperature, and isn't the crystal's.", "An elastically stable crystal can still have unstable vibrations.", "The remaining notes are on the crystal's structure and ground state.", "The gap in r²SCAN is typically 20 to 30% too narrow, by our tests."], "structure": {"cell": {"a": 8.191}, "sites": [["Ba", "8c", 0.25, 0.25, 0.25], ["Zr", "4a", 0, 0, 0], ["Ti", "4b", 0.5, 0.5, 0.5], ["O", "24e", 0.2573, 0, 0]], "relaxed_in": "r²SCAN", "starting_structure": "a calculated one from the Open Quantum Materials Database"}, "values": {"bulk_modulus_GPa": 172, "shear_modulus_GPa": 108, "young_modulus_GPa": 267, "poisson_ratio": 0.24, "elastically_stable": true, "elastic_constants_GPa": {"C11": 316, "C12": 101, "C44": 108}, "density_g_per_cm3": 6.16, "hydrostatic_bulk_modulus_GPa": 172, "bulk_modulus_bounds_GPa": [172, 172], "shear_modulus_bounds_GPa": [108, 108], "universal_anisotropy_index": 0.0, "bulk_over_shear_modulus": 1.6, "young_moduli_along_x_y_z_GPa": [267, 267, 267], "linear_compressibilities_along_x_y_z_per_TPa": [1.93, 1.93, 1.93], "longitudinal_sound_speed_km_per_s": 7.16, "transverse_sound_speed_km_per_s": 4.18, "mean_sound_speed_km_per_s": 4.64, "debye_temperature_K": 576, "minimum_lattice_thermal_conductivity_W_per_m_K": 1.5}, "ground_state": {"method": "r²SCAN", "program": "dft", "energy_above_hull_meV_per_atom": 1, "magnetic_order": "none"}, "run_times": {"this_property": ["r²SCAN relaxation in a fixed cell for the elastic constants, 2 runs (10 atoms, 5×5×5 k-mesh, 4 steps): 9 s each on 4 vCPUs (AMD EPYC)."]}}